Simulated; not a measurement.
{"formula": "Li2Mn3O7", "space_group": "P-1", "property": "band gap", "method": {"name": "HSE06, without phonons or spin–orbit coupling", "program": "dft", "known_error": "In our tests on 44 magnetic insulators of 3d metals, HSE06 missed the measured gap, mostly an edge of absorption, by 0.7 eV on average, and was usually too wide."}, "notes": ["The least direct gap is taken within one spin.", "HSE06's band edges were sought on its k-mesh, at points where the ground state's bands lie at or near their edges, and where its own levels pointed to a narrower gap. So a place that symmetry doesn't fix is usually taken from those bands, and is only rough.", "Excitations within a partly filled d shell can absorb light far below this gap.", "Coordinates of k are in the reciprocal axes of the conventional cell.", "The remaining notes are on the crystal's structure and ground state.", "r²SCAN+U can choose the wrong magnetic order, or give one to a crystal that really has none."], "caution": "The crystal's structure or ground state is in some doubt; see the notes after the results.", "structure": {"cell": {"a": 5.913, "b": 6.406, "c": 7.513, "alpha": 104.05, "beta": 111.72, "gamma": 104.92}, "sites": [["Li", "2i", 0.2216, 0.2224, 0.0687], ["Li", "2i", 0.2194, 0.3475, 0.5323], ["Mn", "2i", 0.1423, 0.6421, 0.2218], ["Mn", "2i", 0.2828, 0.7765, 0.9219], ["Mn", "2i", 0.4197, 0.9208, 0.641], ["O", "2i", 0.0764, 0.3604, 0.2566], ["O", "2i", 0.0831, 0.7884, 0.4308], ["O", "2i", 0.2107, 0.9122, 0.1433], ["O", "2i", 0.2147, 0.5072, 0.9907], ["O", "2i", 0.3483, 0.0528, 0.8619], ["O", "2i", 0.3967, 0.6747, 0.7301], ["O", "2i", 0.4963, 0.2034, 0.5746]], "relaxed_in": "r²SCAN+U (U = 1.7 eV on Mn)", "starting_structure": "a calculated one from the Materials Project"}, "values": {"band_gap_eV": 3.44, "gap_type": "indirect, but nearly direct", "valence_top_at": "zone-boundary point k = (0.5, 0, −0.5)", "conduction_bottom_at": "near k = (0.08, −0.16, 0.4)", "least_direct_gap_eV": 3.46, "least_direct_gap_at": "near k = (−0.48, 0.04, 0.35)", "sizes_of_the_largest_moments_within_atomic_spheres_μB": {"Mn": 2.61}}, "ground_state": {"method": "r²SCAN+U", "program": "dft", "energy_above_hull_meV_per_atom": 18, "band_gap_eV": 2.08, "magnetic_order": "ferromagnetic", "kind_of_order_is_decided_in_this_method": false}, "notes_on_the_results": {"notes": ["Both edges belong to the majority spin.", "The remaining notes are on the crystal's structure and ground state.", "The magnetic order is undecided, since the lowest states are too close to rank with confidence.", "The gap depends on the order: in r²SCAN+U and on the same k-points, another state, with opposed spins and no net moment, has a gap that is 0.21 eV wider."]}, "run_times": {"this_property": ["HSE06 single point with band energies (24 atoms, 36 k-points, bands at 12 k-points, spin-polarised): 47 s on 16 vCPUs (AMD EPYC)."]}}